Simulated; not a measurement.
{"formula": "Ba2CaCu2ZnO6", "space_group": "P4/mmm", "property": "lattice thermal conductivity", "of": {"temperature_K": 300}, "method": {"name": "the phonons' Boltzmann equation with three-phonon, four-phonon and isotope scattering but none by spins, and wave-like tunnelling between branches, on forces from r²SCAN", "program": "The DFT code, phono3py 4.13 and FourPhonon 1.3, with our own scripts for the force constants", "known_error": "In our test of r²SCAN near 300 K on 44 crystals that are bonded in three dimensions, it lay typically 13% above single crystals' measured values and 50% above polycrystals', and one in ten was off by a factor of 2. None of those was a metal or a magnet, or held hydrogen."}, "notes": ["Ba and Ca are ordered here on sites with like surroundings, over which a real sample may mix them at random. The conductivity is the ordered model's. Scattering by disorder is left out, so the disordered alloy's may be several times lower, above all where it mixes unlike masses.", "The conductivity is a mean over directions, for the perfect lattice as it is at 0 K, whether or not that survives to this temperature.", "The force constants were fitted to the forces in 40 randomly displaced supercells, with Born charges found by perturbation theory with PBEsol+U, on the crystal as relaxed in that, with a U of 7 eV on Cu.", "The forces are those of the antiferromagnetic state that was calculated, at 0 K. Heat that the spins carry is left out, and so is their scattering of phonons. That scattering would lower the lattice's part, above all where the spins are disordered. In our test at 300 K, MnF₂, MnO and MnTe, and NiO and Fe₂O₃ with a U, came out at 0.7 to 1.4 times their measured conductivities, but Cr₂O₃ at 3.4 times.", "The strongest bonds set the cubic forces' share, which says little of a loosely held atom.", "The carriers' medians are weighted by the heat that each mode carries, and that of the free path needn't be the product of the other two. These medians follow whichever modes still carry the heat, so more scattering can raise them.", "The carriers' speed along a direction is only its part that way, and the figures that name no direction are of the mean.", "Branches are counted from the lowest at each wavevector.", "The phonons' mesh has 845 wavevectors, and a listed mode's share of the heat is that of all its equivalent wavevectors together. The modes nearest Γ also stand for the longer waves that the mesh misses, so their shares, and those of the lowest frequencies, depend on the mesh.", "Tunnelling between branches is in the conductivity, and is left out of the shares of the heat and of the medians.", "An element's sites are numbered in the order in which the structure lists them.", "The heat capacity and the diffusivity too are the vibrations' alone.", "Wavevectors q are in the reciprocal axes of the conventional cell.", "The remaining notes are on the crystal's structure and ground state.", "r²SCAN can choose the wrong magnetic order, or give one to a crystal that really has none."], "caution": "The crystal's structure or ground state is in some doubt; see the notes after the results.", "structure": {"cell": {"a": 3.861, "c": 12.456}, "sites": [["Ba", "2g", 0, 0, 0.2785], ["Ca", "1a", 0, 0, 0], ["Cu", "2h", 0.5, 0.5, 0.1201], ["Zn", "1d", 0.5, 0.5, 0.5], ["O", "2h", 0.5, 0.5, 0.3599], ["O", "4i", 0, 0.5, 0.1251]], "relaxed_in": "r²SCAN", "starting_structure": "a calculated one from the Alexandria database"}, "values": {"conductivity_W_per_m_K": 3.5, "conductivity_by_axis_W_per_m_K": {"a": 4.3, "b": 4.3, "c": 1.9}, "isotopically_pure_conductivity_W_per_m_K": 3.5, "conductivity_in_100_nm_grains_W_per_m_K": 2.8, "conductivity_by_axis_within_one_100_nm_grain_W_per_m_K": {"a": 3.6, "b": 3.6, "c": 1.2}, "frequency_below_which_heat_is_carried_in_100_nm_grains_cm-1": {"50%": 100, "90%": 322}, "percent_of_heat_by_the_lowest_three_branches_in_100_nm_grains": 37, "lattice_thermal_diffusivity_mm2_per_s": 1.5, "isochoric_heat_capacity_MJ_per_m3_K": 2.28, "heat_carriers": {"median_free_path_nm": 7.4, "median_speed_km_per_s": 2.5, "median_lifetime_ps": 3.8, "percent_of_heat_capacity_that_carries_half_the_heat": 2.6}, "heat_carriers_along_the_best_direction": {"median_speed_km_per_s": 2.1, "median_lifetime_ps": 3.2, "percent_of_heat_capacity_that_carries_half_the_heat": 2.3}, "heat_carriers_along_the_worst_direction": {"median_speed_km_per_s": 2.4, "median_lifetime_ps": 23, "percent_of_heat_capacity_that_carries_half_the_heat": 0.08}, "frequency_below_which_heat_is_carried_cm-1": {"50%": 71, "90%": 299}, "percent_of_heat_by_frequency_cm-1": {"0 to 50": 40, "50 to 100": 20, "100 to 150": 7, "150 to 200": 12, "200 to 250": 7, "250 to 300": 4, "300 to 350": 3, "350 to 400": 1, "400 to 450": 1, "450 to 500": 2, "over 500": 3}, "percent_of_heat_by_branch": {"1": 20, "2": 15, "3": 14, "4": 5, "5": 4, "6": 2, "7 to 36": 41}, "modes_that_carry_the_most_heat": [{"branch": 3, "at": "q = (1/13, 0, 1/5)", "equivalent_wavevectors": 8, "frequency_cm-1": 41, "speed_km_per_s": 4.9, "lifetime_ps": 16, "percent_of_heat": 4.2}, {"branch": 1, "at": "q = (1/13, 0, 1/5)", "equivalent_wavevectors": 8, "frequency_cm-1": 24, "speed_km_per_s": 3.0, "lifetime_ps": 42, "percent_of_heat": 4.1}, {"branch": 3, "at": "q = (1/13, 0, 0)", "equivalent_wavevectors": 4, "frequency_cm-1": 38, "speed_km_per_s": 5.0, "lifetime_ps": 19, "percent_of_heat": 3.2}, {"branch": 2, "at": "q = (1/13, 0, 1/5)", "equivalent_wavevectors": 8, "frequency_cm-1": 25, "speed_km_per_s": 3.1, "lifetime_ps": 28, "percent_of_heat": 3.0}, {"branch": 1, "at": "q = (1/13, 0, 0)", "equivalent_wavevectors": 4, "frequency_cm-1": 12, "speed_km_per_s": 2.2, "lifetime_ps": 72, "percent_of_heat": 2.3}, {"branch": 2, "at": "q = (1/13, 0, 0)", "equivalent_wavevectors": 4, "frequency_cm-1": 23, "speed_km_per_s": 3.2, "lifetime_ps": 31, "percent_of_heat": 2.2}, {"branch": 3, "at": "q = (0, 0, 1/5)", "equivalent_wavevectors": 2, "frequency_cm-1": 25, "speed_km_per_s": 4.6, "lifetime_ps": 42, "percent_of_heat": 2.2}, {"branch": 1, "at": "q = (1/13, 0, 2/5)", "equivalent_wavevectors": 8, "frequency_cm-1": 29, "speed_km_per_s": 3.0, "lifetime_ps": 29, "percent_of_heat": 2.1}], "heat_capacity_weighted_anharmonic_linewidth_percent_of_frequency": 3.6, "cubic_forces_at_classical_thermal_displacements_percent_of_harmonic": 22, "four_phonon_percent_of_heat_carrying_phonons_scattering": 11, "tunnelling_percent_of_conductivity": 9}, "ground_state": {"method": "r²SCAN", "program": "dft", "energy_above_hull_meV_per_atom": 59, "magnetic_order": "antiferromagnetic"}, "notes_on_the_results": {"notes": ["The conductivity would be 15% higher without four-phonon scattering, and 1% lower in the relaxation-time approximation.", "Our own correction for the longest sound waves, which phono3py's mesh samples poorly, gives 9% of the conductivity.", "The grains' walls are taken to scatter every phonon. The conductivity in grains includes 0.31 W/(m K) of tunnelling, which was calculated again with the walls' scattering added to the modes' widths. The values by axis within one grain include tunnelling.", "Tunnelling isn't calculated again for the mean values without four-phonon scattering and with one isotope of each element, but is held at 0.31 W/(m K).", "By the fitted force constants, the lowest optical mode at Γ is 49 cm⁻¹, moving the atoms mostly perpendicular to c, with 74% of its kinetic energy on Ba, 15% on O and 11% on Cu; and the lowest mode of the waves that double the cell, at Z, is 16 cm⁻¹, moving the atoms mostly perpendicular to c, with 49% of its kinetic energy on Ba, 25% on Cu and 18% on O (12% on O2). Under 40 cm⁻¹ the fit can be off by tens of cm⁻¹, and can hide a weak instability. A mode can be low because its atoms are heavy, so these shares needn't show which atom is held most loosely.", "A separate calculation of its harmonic spectrum, by frozen waves, found no imaginary mode at its own wavevectors.", "The remaining notes are on the crystal's structure and ground state.", "Without a U, the gap in r²SCAN of a compound with moments on an open d shell can be several times too narrow."]}, "run_times": {"this_property": ["Drawing of randomly displaced supercells: 1 s on 4 vCPUs (AMD EPYC).", "r²SCAN single point, 44 runs (spin-polarised): from 54 s (72 atoms, 16 k-points) to 6.5 min (120 atoms, 3×3×3 k-mesh) on 16 vCPUs, summing to 1.8 h.", "PBEsol+U single point, 6 runs (24 atoms, spin-polarised): from 10 s (16 k-points, light settings) to 27 s (128 k-points) on 4 vCPUs (AMD EPYC), summing to 1.7 min.", "PBEsol+U search for the lowest filling of the orbitals, 2 runs (24 atoms, 8 k-points, spin-polarised, light settings): 8 s to 2.2 min each on 4 vCPUs (AMD EPYC).", "PBEsol+U relaxation (24 atoms, 64 k-points, spin-polarised, 6 steps): 18 s on 16 vCPUs (Intel Xeon).", "PBEsol+U single point with band energies, 3 runs (24 atoms, 100 k-points, spin-polarised): from 18 s (bands at 10 k-points) to 57 s (bands at 26 k-points) on 16 vCPUs, summing to 95 s.", "PBEsol+U DFPT permittivity and Born charges with their ground state (24 atoms, 64 k-points, 216-point k-mesh for the density and further k-points of its own for the field's response, spin-polarised): 75 s on 32 vCPUs (AMD EPYC).", "phono3py and FourPhonon, phonon Boltzmann transport with three-phonon scattering and randomly sampled four-phonon processes, after a fit of force constants to given forces (12 atoms, 845 three-phonon q-points): 4.3 min on 16 vCPUs (AMD EPYC).", "Together these used 31 vCPU-hours."]}}